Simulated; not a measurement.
{"formula": "ErMoO4Cl", "space_group": "C2/m", "property": "point defect", "of": {"defect": "Zr on Er's site"}, "method": {"name": "HSE06 supercell at one k-point, with the atoms held where r²SCAN left them after a search in PBEsol, and corrected for its size", "program": "VASP 6.6.1, with our DFT code for the band gap and the permittivities, and pydefect 0.10.1 for the correction"}, "notes": ["Charges from +1 to −1 were calculated, in a supercell of 56 atoms whose images lie 9.9 Å apart. There, at one mean-value k-point, away from Γ, VASP relaxed eleven defect structures with PBEsol, and then, with r²SCAN, the best at each charge that the defect held. A relaxation stops, often at its first step in the second functional, once it is predicted to gain under 4 meV more in the first or 8 meV in the second, and that gain is counted. One that runs out of steps may have up to 50 meV left. The size correction (after Kumagai and Oba) uses a static permittivity of 8.2 to 10.2 by axis.", "Only the nearest neighbours are listed, so longer bonds may be left out.", "In such a compound of Mo, HSE06's gap may be too wide as well as too narrow, and the levels' depths err with it.", "The remaining notes are on the crystal's structure and ground state.", "Er is calculated as trivalent, with its 4f electrons held in the core, so their moment and levels are left out. Its PAW file is pslibrary's, regenerated with an added f projector that was set by agreement with VASP.", "The gap in r²SCAN is usually too narrow, but the 4f levels that are left out, above all Pr's and Tb's, can really lie inside a wide gap, and make the real one narrower still."], "caution": "Some of these results are doubtful; see the notes after them.", "values": {"host_band_gap_eV": 3.76, "stable_charges": [1, 0], "further_charges_may_be_stable": true, "transition_levels": [{"charges": "+1/0", "above_valence_band_eV": 2.91, "below_conduction_band_eV": 0.85}]}, "structure": {"cell": {"a": 10.157, "b": 7.162, "c": 6.785, "beta": 107.41}, "sites": [["Er", "4i", 0.2229, 0, 0.1105], ["Mo", "4i", 0.3626, 0, 0.7314], ["O", "4i", 0.2954, 0, 0.4636], ["O", "4i", 0.4569, 0, 0.1989], ["O", "8j", 0.2006, 0.309, 0.1534], ["Cl", "4i", 0.0093, 0, 0.7645]], "relaxed_in": "r²SCAN", "starting_structure": "a calculated one from the Materials Project"}, "ground_state": {"method": "r²SCAN", "program": "our DFT code", "energy_above_hull_meV_per_atom": 0, "magnetic_order_without_4f_moments": "none"}, "notes_on_the_results": {"notes": ["VASP then ran HSE06 on two of the defect's structures and on the perfect cell, with the atoms held. Those are the states that were stable in r²SCAN or might become so, with any other spin that lay lowest in PBEsol but that neither of the two could hold, and the hybrid hasn't tested any other charge. The valence-band top is the perfect cell's highest level, moved by r²SCAN's step from its k-point to the true top, and the gap of 3.8 eV is HSE06's by our DFT code. The 4f electrons of Er are held in the core, so any band edge, level or trapping that they would bring is left out.", "As the Fermi level rises through the gap, the defect's charge goes from +1 to 0. (+1/0) lies 2.91 eV above the valence-band top and 0.85 eV below the conduction-band bottom. No negative state was found to be stable in the gap (but no starting structure put a second electron into the first one's distortion).", "Counting from the valence-band top, the study from r²SCAN's energies, in the same gap, has (+1/0) at 2.33 eV. That study's energy at a charge of 0 isn't plain r²SCAN's, whose self-interaction tends to spread a carrier. The trapped electron's energy is taken from its orbital, as calculated in the same structure without that carrier.", "At a charge of +1, it has 6 O at 2.13 to 2.50 Å and 2 Cl at 2.56 to 2.67 Å, where Er had 6 O at 2.25 to 2.55 Å and 2 Cl at 2.68 to 2.74 Å. At a charge of 0, with one unpaired electron and 86% of the atoms' spin on one Mo, it has 6 O at 2.17 to 2.27 Å and 2 Cl at 2.63 to 2.74 Å, where Er had 6 O at 2.25 to 2.55 Å and 2 Cl at 2.68 to 2.74 Å.", "With self-interaction taken out, the study in r²SCAN traps an electron 1.43 eV from the conduction-band bottom, at a charge of 0. Methods can differ by half an eV or more on such a carrier, even on one structure.", "Where Zr has a partly filled d or f shell, its levels are less sure, since its structures and spins come from semilocal functionals, and a hybrid too can misplace such a shell. At a charge of −1 the extra electrons spread widely from each of the search's usual starting structures that settled in PBEsol, whose conduction band lies too low. So four distorted starting structures were relaxed again at a k-point where that band lies 0.18 eV higher. None gave a settled structure with those electrons localised in the gap. A DX centre isn't ruled out."], "on_the_method": {"known_error": "Twenty donors' levels were 0.13 eV from measured ones on average, but the eight deeper than 0.1 eV were 0.3 off and the worst 1.2."}}, "run_times": {"this_property": ["Our DFT code, r²SCAN single point (14 atoms, 48 k-points): 9 s on 4 vCPUs (AMD EPYC).", "Our DFT code, HSE06 single point with band energies (14 atoms, 48 k-points, bands at 5 k-points): 2.3 min on 16 vCPUs (AMD EPYC).", "Our DFT code, r²SCAN single point with band energies (14 atoms, 84 k-points, bands at 4 k-points): 12 s on 4 vCPUs (AMD EPYC).", "Our DFT code, r²SCAN DFPT Γ-point phonons, permittivity and Born charges with their ground state (14 atoms, 48 k-points): 4.8 min on 16 vCPUs (AMD EPYC).", "pydefect, finite-size charge corrections, 21 runs: 2 to 5 s each on 4 vCPUs, summing to 56 s.", "Its runs, timed or not, include those on the perfect crystal, and the semilocal search for the defect's structures."]}}